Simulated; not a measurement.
{"material": "amorphous SiO₂/largely crystalline HfO₂ with an oxide layer of 75% Tb and 25% Sc", "family": "dipole layers between amorphous silica and largely crystalline hafnia", "design": {"dopant": "Sc", "codopant": "Tb", "share": 75}, "added_cations_1e14_per_cm2": {"Sc": 1.81, "Tb": 5.44}, "method": "Learned potentials made this structure. NEP89 quenched the two films, and PET-MAD relaxed them, and then, with every mass set to 25 u, melted the middle of the stack at 5000 K, held it at 3200 K for 4.5 ps, cooled it to 1400 K in 9 ps and then to 100 K, and relaxed it. r²SCAN in our DFT code at 500 eV (PAW, Γ point, dipole correction) then relaxed it for up to 12 steps, towards 0.12 eV/Å. Atoms tagged 0 stayed where the potentials put them, and those tagged 2 moved as one body. The undoped stacks' and crystalline oxides' values were calculated beforehand in our DFT code, with the same PAW files. A threshold shift is the vacuum step of a blank, which is the same stack with a layer of HfO₂, less this stack's. The learned potential is poor for open 4f shells, so it melted Y in place of Tb, and only the DFT relaxation tells the two apart. There Tb is trivalent, with its 4f electrons held in the core, so their levels are left out of the gap.", "check_against_measurements": "This method missed its check: for six elements, differences between mean shifts were 0.32 V off, where 0.25 was allowed and predicting no change gives 0.44. That supports a large change's direction, and not its size. The other quantities are unchecked. Measured with Sc alone, in other stacks: −0.05 V for a whole film of its oxide, with fixed charge taken out (Adachi et al., ECS Transactions 11(4), 157, 2007). No measured shift was compared for Tb.", "limits": "There is no silicon channel, gate metal or fixed charge, and the layer was put at the interface by hand. The potentials have no explicit long-range electrostatics. PET-MAD's energies favour large dipoles more than r²SCAN's do, so it probably exaggerates differences between layers. The slab's free faces can set its gap. The melt's height is fixed by an assumed volume for each oxide, which the added thickness mostly repeats.", "note": "This is one small glass. Its step scatters from glass to glass by 0.6 to 1.2 V, depending on the layer, so only the mean of many is a prediction. A state's shares are as our DFT code divides it among the atoms, and another division would give other shares.", "caution": "Some of these results are doubtful; see the notes after them.", "zero_of_the_shifts": "The blank only adds HfO₂ to HfO₂, which should shift nothing, yet its vacuum step lies 0.26 ± 0.05 V from that of the stack with no layer, for an unknown cause. So the zero of these shifts is unsure by about that much, and those from the blank were mostly more negative than the measured ones. This layer's mean shift is negative from the blank and positive from the stack with no layer, so the calculation doesn't show which way it moves a threshold.", "threshold_shift_of_all_cells_V": {"mean": -0.254, "standard_error": 0.078, "cells": 127, "mean_from_the_stack_with_no_layer": 0.014}, "r2SCAN": {"vacuum_step_hafnia_less_silica_eV": -2.831, "slab_gap_eV": 3.0, "highest_filled_state_shares": {"O": 0.95, "Si": 0.03, "Hf": 0.0, "Tb": 0.01, "Sc": 0.0}, "lowest_empty_state_shares": {"O": 0.39, "Si": 0.0, "Hf": 0.61, "Tb": 0.0, "Sc": 0.0}, "threshold_shift_V": 1.213, "largest_force_left_eV_per_angstrom": 0.092, "dopants": {"Sc": {"effective_coordination_number": 4.82, "oxygen_bond_angstrom": 2.045, "share_of_its_oxygens_on_Si": 0.3, "share_of_its_oxygens_on_Hf": 0.6}, "Tb": {"effective_coordination_number": 5.83, "oxygen_bond_angstrom": 2.29, "share_of_its_oxygens_on_Si": 0.54, "share_of_its_oxygens_on_Hf": 0.5}}, "Si_O_Si_bridges": 41, "oxygens_on_one_Si": 14, "O_O_bonds": 0}, "structure_from_the_learned_potentials": {"cell_angstrom": [10.5, 10.5, 30.0], "elements": "O O O O O O Si Si O Si Si O Si Si O O O Si O O O O O Si O Si O O O O O O Si O O Si Si Si O Si O O O O Si O O O Si O O Si Si Si O Si O O O Si O Si O O O Si O O O Si O O O Hf O Hf O O Hf O O O O O Hf Hf O O O O O O Hf O Hf O O O O Hf O O O O O O Hf Hf Hf Hf O O Hf O O O Hf Hf O O O Hf O O O Hf Hf Hf O Hf O O O Hf Hf O O Hf O O O O O Hf O O Tb O O O Tb O O Tb O Tb Tb Tb Sc O O O O Sc", "tags": "01001011010111000000111110000110010111011001010100001110001000111111111121122112221212221211211211112221111212112222212221212222212112111211211111111111111111111111", "positions_angstrom": [[6.141, 8.973, 7.762], [9.929, 3.535, 12.679], [9.391, 1.949, 9.522], [10.166, 5.298, 6.716], [0.934, 7.736, 10.293], [6.963, 2.756, 8.875], [8.342, 3.191, 9.593], [10.159, 9.048, 15.487], [1.742, 6.793, 5.944], [3.962, 8.835, 11.012], [8.683, 5.002, 7.323], [9.334, 0.413, 11.632], [8.316, 3.978, 12.54], [6.357, 9.387, 13.037], [5.403, 3.307, 6.917], [3.148, 7.397, 8.121], [1.824, 9.548, 8.446], [3.17, 6.574, 6.717], [3.683, 3.306, 8.895], [4.172, 9.455, 9.512], [7.367, 8.162, 12.659], [7.354, 3.109, 13.51], [8.966, 7.086, 10.896], [3.385, 3.387, 10.546], [4.112, 7.206, 10.725], [0.199, 6.823, 6.467], [8.494, 9.266, 7.038], [4.538, 7.1, 5.988], [6.724, 8.22, 5.467], [3.8, 2.079, 11.458], [1.61, 4.223, 13.625], [7.877, 6.436, 7.101], [0.592, 8.653, 9.032], [1.799, 3.646, 10.953], [10.077, 9.801, 9.516], [9.053, 0.415, 10.068], [10.485, 7.208, 11.502], [7.11, 8.606, 15.709], [7.638, 0.006, 9.277], [7.694, 6.803, 11.843], [5.987, 9.058, 14.616], [3.407, 5.007, 6.968], [8.854, 4.558, 8.896], [0.506, 5.718, 11.771], [5.357, 8.448, 6.406], [8.1, 5.552, 12.846], [4.016, 9.436, 6.748], [4.092, 2.805, 14.034], [8.147, 7.855, 6.256], [7.968, 3.675, 6.637], [6.979, 1.038, 6.929], [7.304, 10.127, 7.75], [3.357, 1.708, 13.005], [5.024, 5.916, 10.35], [6.924, 0.423, 13.114], [4.506, 4.257, 7.884], [0.11, 7.644, 7.869], [5.345, 5.358, 8.797], [6.827, 7.082, 16.128], [3.329, 9.028, 8.196], [9.567, 7.525, 5.489], [6.842, 2.643, 7.265], [7.888, 3.584, 11.067], [8.802, 1.505, 14.798], [5.211, 9.306, 11.939], [7.31, 1.613, 14.144], [4.275, 4.652, 11.068], [2.625, 9.379, 11.67], [6.476, 6.263, 10.949], [0.911, 4.257, 12.183], [0.021, 8.162, 12.762], [8.571, 9.049, 15.129], [10.383, 3.554, 24.531], [3.406, 9.439, 18.947], [1.764, 5.333, 18.754], [10.381, 10.244, 23.006], [5.132, 9.126, 22.718], [3.365, 0.296, 20.727], [5.036, 6.67, 20.398], [5.131, 6.404, 22.519], [5.132, 3.875, 22.709], [6.88, 3.555, 24.528], [10.454, 7.749, 20.588], [8.631, 9.13, 22.713], [5.302, 1.254, 20.491], [6.881, 4.993, 22.999], [10.384, 6.36, 24.471], [10.379, 1.111, 24.482], [6.919, 10.445, 20.862], [1.63, 9.125, 22.714], [4.935, 2.936, 19.53], [3.453, 5.246, 20.763], [1.631, 7.652, 24.103], [2.112, 2.702, 19.156], [3.489, 4.032, 18.671], [8.632, 3.88, 22.717], [8.663, 7.914, 18.84], [0.325, 7.624, 15.509], [3.521, 6.12, 16.26], [4.246, 1.27, 15.661], [5.139, 1.154, 22.522], [8.631, 6.407, 22.516], [3.378, 8.8, 24.533], [6.785, 7.702, 20.507], [5.003, 7.987, 18.534], [10.346, 10.466, 20.856], [6.868, 3.938, 19.339], [1.631, 2.406, 24.107], [8.726, 6.476, 20.351], [5.131, 7.654, 24.105], [10.438, 5.297, 20.855], [6.344, 1.517, 15.497], [10.384, 4.991, 22.999], [3.382, 6.358, 24.475], [1.636, 6.402, 22.517], [10.38, 8.802, 24.53], [3.381, 10.239, 23.004], [6.925, 9.143, 19.099], [6.881, 6.361, 24.474], [6.882, 8.803, 24.531], [8.632, 1.159, 22.522], [1.433, 1.335, 20.435], [1.633, 3.872, 22.713], [8.566, 5.04, 18.89], [3.383, 3.552, 24.53], [3.382, 4.99, 23.0], [8.631, 7.657, 24.101], [5.133, 2.407, 24.104], [3.384, 1.11, 24.474], [8.6, 1.381, 20.403], [1.628, 1.152, 22.524], [6.865, 5.236, 20.887], [10.204, 9.641, 17.068], [6.882, 10.245, 23.006], [1.646, 6.575, 20.374], [6.989, 2.53, 20.832], [5.327, 5.355, 18.685], [8.632, 2.406, 24.108], [5.233, 10.46, 18.986], [10.257, 2.472, 20.235], [6.886, 1.112, 24.482], [1.507, 0.022, 18.895], [2.258, 1.931, 15.712], [10.314, 9.142, 19.141], [8.604, 10.451, 18.972], [4.103, 3.254, 16.95], [8.346, 0.943, 16.899], [0.533, 10.276, 14.83], [1.623, 8.01, 18.594], [3.38, 7.896, 20.49], [10.491, 3.727, 18.349], [3.381, 10.328, 17.007], [1.72, 1.616, 13.034], [1.465, 6.552, 16.84], [10.376, 1.921, 17.009], [2.984, 4.193, 15.246], [0.765, 10.123, 12.425], [0.333, 2.481, 14.669], [5.221, 6.631, 17.077], [7.993, 2.452, 18.501], [3.91, 0.425, 13.899], [0.936, 4.446, 16.372], [6.977, 9.544, 17.053], [1.366, 0.502, 16.789]]}, "structure_after_r2SCAN": {"cell_angstrom": [10.5, 10.5, 30.0], "elements": "O O O O O O Si Si O Si Si O Si Si O O O Si O O O O O Si O Si O O O O O O Si O O Si Si Si O Si O O O O Si O O O Si O O Si Si Si O Si O O O Si O Si O O O Si O O O Si O O O Hf O Hf O O Hf O O O O O Hf Hf O O O O O O Hf O Hf O O O O Hf O O O O O O Hf Hf Hf Hf O O Hf O O O Hf Hf O O O Hf O O O Hf Hf Hf O Hf O O O Hf Hf O O Hf O O O O O Hf O O Tb O O O Tb O O Tb O Tb Tb Tb Sc O O O O Sc", "tags": "01001011010111000000111110000110010111011001010100001110001000111111111121122112221212221211211211112221111212112222212221212222212112111211211111111111111111111111", "positions_angstrom": [[6.141, 8.973, 7.762], [10.103, 3.49, 12.676], [9.391, 1.949, 9.522], [10.166, 5.298, 6.716], [0.938, 7.806, 10.351], [6.963, 2.756, 8.875], [8.349, 3.187, 9.587], [10.476, 8.581, 15.191], [1.742, 6.793, 5.944], [4.077, 8.746, 10.978], [8.683, 5.002, 7.323], [9.367, 0.41, 11.616], [8.476, 3.848, 12.568], [6.514, 9.241, 12.952], [5.403, 3.307, 6.917], [3.148, 7.397, 8.121], [1.824, 9.548, 8.446], [3.17, 6.574, 6.717], [3.683, 3.306, 8.895], [4.172, 9.455, 9.512], [7.516, 7.999, 12.625], [7.602, 2.923, 13.566], [9.091, 6.829, 10.927], [3.462, 3.287, 10.528], [4.187, 7.124, 10.699], [0.199, 6.823, 6.467], [8.494, 9.266, 7.038], [4.538, 7.1, 5.988], [6.724, 8.22, 5.467], [3.913, 1.917, 11.326], [1.87, 4.036, 13.572], [7.877, 6.436, 7.101], [0.592, 8.653, 9.032], [1.881, 3.525, 10.935], [10.077, 9.801, 9.516], [9.052, 0.422, 10.058], [10.576, 7.105, 11.543], [7.388, 8.278, 15.506], [7.638, 0.006, 9.277], [7.792, 6.609, 11.854], [6.205, 8.9, 14.555], [3.407, 5.007, 6.968], [8.854, 4.558, 8.896], [0.782, 5.696, 11.826], [5.357, 8.448, 6.406], [8.184, 5.405, 12.912], [4.016, 9.436, 6.748], [4.442, 2.458, 13.858], [8.147, 7.855, 6.256], [7.968, 3.675, 6.637], [6.979, 1.038, 6.929], [7.304, 10.127, 7.75], [3.586, 1.419, 12.865], [5.084, 5.821, 10.368], [7.105, 0.259, 13.022], [4.506, 4.257, 7.884], [0.11, 7.644, 7.869], [5.345, 5.358, 8.797], [7.114, 6.726, 15.795], [3.329, 9.028, 8.196], [9.567, 7.525, 5.489], [6.842, 2.643, 7.265], [7.973, 3.524, 11.101], [9.136, 1.221, 14.638], [5.4, 9.16, 11.828], [7.614, 1.38, 14.074], [4.346, 4.547, 11.088], [2.779, 9.278, 11.713], [6.54, 6.108, 10.996], [1.078, 4.187, 12.186], [0.042, 8.072, 12.805], [8.857, 8.764, 14.974], [10.818, 3.047, 24.339], [3.818, 8.96, 18.724], [2.19, 4.852, 18.56], [10.816, 9.737, 22.814], [5.566, 8.619, 22.526], [3.785, -0.213, 20.543], [5.455, 6.175, 20.196], [5.566, 5.897, 22.327], [5.567, 3.367, 22.517], [7.314, 3.048, 24.336], [10.868, 7.243, 20.375], [9.066, 8.622, 22.521], [5.72, 0.749, 20.304], [7.316, 4.486, 22.807], [10.819, 5.853, 24.279], [10.814, 0.604, 24.29], [7.34, 9.939, 20.675], [2.065, 8.617, 22.522], [5.355, 2.43, 19.351], [3.886, 4.744, 20.579], [2.065, 7.145, 23.91], [2.544, 2.212, 19.016], [3.9, 3.553, 18.526], [9.067, 3.372, 22.525], [9.062, 7.404, 18.648], [0.557, 7.115, 15.259], [3.88, 5.758, 16.11], [4.593, 0.845, 15.493], [5.574, 0.646, 22.33], [9.066, 5.899, 22.324], [3.813, 8.293, 24.341], [7.203, 7.192, 20.334], [5.43, 7.479, 18.352], [10.775, 9.945, 20.669], [7.275, 3.419, 19.174], [2.066, 1.898, 23.915], [9.136, 5.976, 20.154], [5.566, 7.146, 23.913], [10.866, 4.783, 20.653], [6.699, 1.188, 15.45], [10.818, 4.484, 22.807], [3.817, 5.85, 24.283], [2.071, 5.894, 22.325], [10.814, 8.294, 24.338], [3.816, 9.731, 22.812], [7.343, 8.643, 18.928], [7.315, 5.854, 24.282], [7.316, 8.295, 24.339], [9.067, 0.652, 22.33], [1.859, 0.807, 20.236], [2.068, 3.365, 22.521], [8.965, 4.555, 18.712], [3.817, 3.044, 24.338], [3.817, 4.483, 22.808], [9.065, 7.149, 23.909], [5.568, 1.9, 23.912], [3.819, 0.602, 24.282], [9.026, 0.877, 20.209], [2.062, 0.645, 22.332], [7.292, 4.724, 20.708], [10.598, 9.102, 16.848], [7.316, 9.737, 22.814], [2.066, 6.092, 20.169], [7.407, 2.021, 20.666], [5.754, 4.864, 18.502], [9.067, 1.899, 23.916], [5.638, 9.962, 18.809], [10.69, 1.95, 20.098], [7.321, 0.605, 24.29], [1.911, -0.474, 18.68], [2.632, 1.534, 15.596], [10.726, 8.645, 18.918], [9.026, 9.94, 18.787], [4.494, 2.853, 16.787], [8.761, 0.44, 16.698], [0.859, 9.866, 14.663], [2.032, 7.511, 18.408], [3.798, 7.395, 20.294], [10.887, 3.255, 18.244], [3.767, 9.863, 16.817], [1.952, 1.392, 12.997], [1.777, 6.112, 16.62], [10.773, 1.439, 16.883], [3.392, 3.823, 15.087], [0.838, 10.022, 12.274], [0.643, 2.289, 14.652], [5.627, 6.141, 16.87], [8.442, 1.954, 18.363], [4.174, 0.119, 13.718], [1.255, 3.983, 16.228], [7.325, 9.091, 16.925], [1.728, 0.021, 16.541]]}, "notes_on_the_results": {"known_limit": "Where our DFT code holds a lanthanide's 4f shell in the core, it uses pslibrary's PAW files with an added f projector. That projector was set by agreement with VASP, so a repeat in VASP isn't wholly independent. "}, "run_times": ["melt and quench of 2 cells with the learned potential PET-MAD, 64 runs (164 atoms): 1,965 to 4,419 s each on 4 vCPUs (AMD EPYC, Intel Xeon).", "r²SCAN relaxation in our DFT code, 128 runs (164 atoms): 109 to 863 s each on 16 vCPUs (AMD EPYC, Intel Xeon).", "HSE06 single point in our DFT code, 4 runs (164 atoms): 542 to 845 s each on 16 vCPUs (AMD EPYC, Intel Xeon)."]}